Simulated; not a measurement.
{"formula": "C11H8FNO", "space_group": "P-1", "property": "refractive index and optical absorption", "method": {"name": "r²SCAN+rVV10 by independent particles, moved to HSE06's gap, without excitons, local fields, phonons or spin–orbit coupling", "program": "dft", "known_error": "In our tests on three crystals of molecules or rare-gas atoms the refractive index was 6 to 9% too high, partly because their relaxed cells are denser than the measured ones."}, "notes": ["Local fields, which are strong in a molecule or a molecular ion, would lower the index most along its bonds, and can halve the birefringence, though they hardly changed a carbonate's.", "The onsets rest on HSE06's gap, which is too narrow in such crystals, and leave out excitons, which lower a real edge and so take back much of that error, or reverse it. In our two tests, that gap lay 0.3 and 0.4 eV above the measured edge of absorption.", "Coordinates of k are in the reciprocal axes of the conventional cell.", "The remaining notes are on the crystal's structure and ground state.", "In a crystal of molecules, the gap in r²SCAN+rVV10 was typically 35 to 45% narrower than by G₀W₀ in our tests."], "values": {"refractive_index_at_long_wavelengths": 1.86, "electronic_permittivity": 3.45, "refractive_index_at_589_nm": 1.94, "refractive_index_at_589_nm_by_polarisation": {"nearly perpendicular to the bc plane": 1.63, "at 8° from b": 1.97, "nearly perpendicular to the ab plane": 2.18}, "birefringence_at_long_wavelengths": 0.443, "birefringence_at_589_nm": 0.549, "abbe_number": 12, "onset_of_direct_absorption_at_1_per_μm_eV": 3.52, "onset_above_band_gap_eV": 0.11, "onset_of_direct_absorption_at_10_per_μm_eV": 3.59, "direct_absorption_at_589_nm_per_μm": 0, "efficiency_of_an_ideal_solar_cell_0.5_μm_thick_by_direct_absorption_percent": 1.1}, "structure": {"cell": {"a": 3.699, "b": 10.634, "c": 10.818, "alpha": 100.02, "beta": 95.02, "gamma": 99.68}, "sites": [["C", "2i", 0.0194, 0.3723, 0.3689], ["C", "2i", 0.0597, 0.8101, 0.5303], ["C", "2i", 0.0905, 0.3193, 0.4748], ["C", "2i", 0.126, 0.8272, 0.0158], ["C", "2i", 0.1414, 0.8458, 0.1474], ["C", "2i", 0.1913, 0.7037, 0.7403], ["C", "2i", 0.2763, 0.888, 0.6354], ["C", "2i", 0.244, 0.7101, 0.9743], ["C", "2i", 0.2691, 0.6412, 0.85], ["C", "2i", 0.268, 0.74, 0.1836], ["C", "2i", 0.3376, 0.8338, 0.7413], ["H", "2i", 0.0314, 0.8889, 0.9557], ["H", "2i", 0.0575, 0.9237, 0.2096], ["H", "2i", 0.1332, 0.4729, 0.3685], ["H", "2i", 0.2575, 0.3759, 0.56], ["H", "2i", 0.3182, 0.7169, 0.276], ["H", "2i", 0.393, 0.988, 0.6338], ["H", "2i", 0.4342, 0.578, 0.0831], ["H", "2i", 0.5071, 0.8931, 0.8246], ["O", "2i", 0.3486, 0.531, 0.8311], ["N", "2i", 0.325, 0.6596, 0.0798], ["F", "2i", 0.0086, 0.1373, 0.5725]], "relaxed_in": "r²SCAN+rVV10", "starting_structure": "a measured one from the Crystallography Open Database"}, "ground_state": {"method": "r²SCAN+rVV10", "program": "dft", "energy_above_hull_meV_per_atom": 262, "magnetic_order": "none"}, "notes_on_the_results": {"notes": ["Every transition is moved up by 0.68 eV, which makes the least direct gap 3.51 eV, as in HSE06. The band gap in HSE06 is 3.41 eV, and without phonons nothing is absorbed between the two.", "The transition across r²SCAN+rVV10's least direct gap, at a point near k = (0, −0.28, 0.4), is weak: its Kane energy 2|p|²/m is 0.07 eV, as a mean over polarisations. The first transition at that point whose mean Kane energy is 1 eV or more lies 0.10 eV higher. But absorption is strong just above that gap, so the transition across the least direct gap doesn't describe the edge.", "Some polarisation reaches 1 per μm at 3.51 eV, and at 4.36 eV all of them do, a spread of 0.85 eV. The first polarisation lies at 35° from c and the last at 38° from a, 76° apart.", "Up to 11 eV, the mean ε₂, smoothed by 0.1 eV, has 5 peaks, of which the lowest in energy and the most prominent are 3.3 at 3.7 eV, 2.7 at 5.0 eV, 5.1 at 6.2 eV and 1.9 at 7.6 eV.", "The remaining notes are on the crystal's structure and ground state.", "Its volume ends 9% smaller than in the measured structure from which it began. The calculation leaves out thermal and zero-point expansion."]}, "run_times": {"this_property": ["HSE06 single point with band energies (44 atoms, 24 k-points, bands at 6 k-points): 30 s on 16 vCPUs (AMD EPYC).", "r²SCAN+rVV10 single point with independent-particle optics (44 atoms, 48 k-points, 173 bands, k·p interpolation between the k-points): 35 s on 16 vCPUs (AMD EPYC).", "r²SCAN+rVV10 single point with independent-particle optics (44 atoms, 48 k-points, 1 k-point for the optics, 61 empty bands): 24 s on 16 vCPUs (AMD EPYC).", "Together these used 24 vCPU-minutes."]}}